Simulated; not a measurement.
{"formula": "TbPO4", "space_group": "I4_1/amd", "property": "relaxed structure and ground state", "method": {"name": "vdW-DF3-opt2", "program": "VASP 6.6.1", "in_general": "The crystal is relaxed with density functional theory in VASP, a plane-wave PAW code, using vdW-DF3-opt2, a nonlocal van der Waals functional, with spin. DFT starts from a learned potential's guess (PET-MAD or PET-OMat) where that lies near the starting structure, and from the starting structure too where the guess goes far. A few collinear magnetic orders are tried wherever a moment survives, and the relaxation keeps the starting symmetry unless such an order lowers it. All this is at 0 K, for perfectly ordered crystals, without zero-point energy, spin–orbit coupling or a Hubbard U. VASP gives the energies, forces and stresses, and our own optimiser moves the atoms and the cell, with the stress corrected for the finite cutoff.", "caveats": ["Holding 4f in the core can leave false steps in formation energy against La and Lu, which keep it in the valence. We haven't measured them in vdW-DF3-opt2. A frozen 4f shell overstates the lanthanides' contraction. In our r²SCAN tests against measured cells, insulators' volumes were typically 2% too large with Pr or Nd and 1 to 2% too small with Dy to Tm, against 0.5% too large with Y, La or Lu.", "Our PAW files hold the 4f electrons of Tb in the core, as those of a trivalent ion, so its 4f moments and levels are left out unless a method treats that shell by name."]}, "notes": ["Tb is calculated as trivalent, with its 4f electrons held in the core, so their moment and levels are left out.", "Holding 4f in the core can leave false steps in formation energy against La and Lu, which keep it in the valence. We haven't measured them in vdW-DF3-opt2. A frozen 4f shell overstates the lanthanides' contraction. In our r²SCAN tests against measured cells, insulators' volumes were typically 2% too large with Pr or Nd and 1 to 2% too small with Dy to Tm, against 0.5% too large with Y, La or Lu."], "values": {"volume_Å3_per_atom": 12.11, "density_g_per_cm3": 5.8, "formation_energy_eV_per_atom": -3.209, "band_gap_eV": 5.95, "least_direct_gap_eV": 5.95, "magnetic_order_without_4f_moments": "none"}, "structure": {"origin_choice": 2, "cell": {"a": 6.923, "c": 6.063}, "sites": [["Tb", "4a", 0, 0.75, 0.125], ["P", "4b", 0, 0.25, 0.375], ["O", "16h", 0, 0.0748, 0.2155]], "relaxed_in": "vdW-DF3-opt2", "starting_structure": "a measured one from the Crystallography Open Database", "before_relaxation": {"space_group": "I4_1/amd", "origin_choice": 2, "cell": {"a": 6.931, "c": 6.061}, "sites": [["Tb", "4a", 0, 0.75, 0.125], ["P", "4b", 0, 0.25, 0.375], ["O", "16h", 0, 0.0764, 0.2175]]}}, "measured": ["Measured at an unlisted temperature: a = 6.931 Å and c = 6.061 Å (Ni et al., American Mineralogist 80, 21, 1995; COD 9001655). The relaxed volume is 0.2% smaller. In the measured cell, the relaxed fractional coordinates put every atom within 0.02 Å of its measured place."], "notes_on_the_results": {"notes": ["Relaxed TbPO₄: space group I4_1/amd, 12 atoms in the primitive cell, 12.11 Å³ per atom, 5.80 g/cm³", "Neighbours: Tb has 8 O (4 at 2.31 and 4 at 2.39 Å) [distorted TbO₈ triangular dodecahedron]. P has 4 O at 1.55 Å. O has 1 P at 1.55 Å and 2 Tb at 2.31 and 2.39 Å. The shortest Tb–Tb distance is 3.78 Å.", "Formation energy: −3.209 eV per atom, from hcp Tb (space group P6_3/mmc), black P (space group Cmce; measured enthalpies start from red P or else from white P, which lies higher) and O₂ molecules.", "Magnetism: no moments survive from a start with parallel spins. Tb's 4f moment is left out, since its 4f electrons are held in the core.", "Band gap (vdW-DF3-opt2): 5.95 eV, direct, at Γ."]}, "run_times": {"this_calculation": ["VASP, vdW-DF3-opt2 single point, 2 runs (12 atoms): 30 s (32 k-points, spin-polarised, light settings) and 45 s (144 k-points) on 16 vCPUs (AMD EPYC).", "The learned potential PET-OMat, finite-difference Hessian to precondition DFT's relaxation (12 atoms): 12 s on 4 vCPUs (Intel Xeon).", "VASP, vdW-DF3-opt2 relaxation (12 atoms, 32 k-points, 3 steps): 69 s on 16 vCPUs (AMD EPYC).", "VASP, vdW-DF3-opt2 single point with band energies (12 atoms, 4×4×4 k-mesh, bands at 78 k-points): 51 s on 16 vCPUs (AMD EPYC).", "Together these used 53 vCPU-minutes."]}}